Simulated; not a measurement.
{"formula": "Ba2RhAg", "space_group": "Amm2", "property": "orbital make-up of the electronic states", "method": {"name": "r²SCAN, with Löwdin's projections of the states", "program": "our DFT code", "known_error": "In our tests on 61 crystals, our DFT code and VASP agreed within 0.05 eV on a centre and 1 point on a share nine times in ten, but another choice of orbitals often changes a share by 10 to 60% of itself, and typically moves a centre by 0.1 eV, or by 0.3 for an early metal's d and 0.7 for a metal's p."}, "notes": ["Our DFT code projects the states on free atoms' orbitals, made orthogonal by Löwdin's method, and our own script averages over energy, so counts and shares are approximate.", "A shell's centre is the mean energy of the middle 80% of its filled states, over all its element's atoms, and its marks are the means around their 10% and 90% points. Its count includes its share of the bonds, so a formally empty shell has one too.", "Energies are from the Fermi level, and states are counted down to −12 eV, or −17 for Ba 5p. A shell may have gaps between its marks, so its centre is a mean and needn't be a level. Weight in a distant band can pull a mark far out, and the centre too.", "Densities of states are of both spins, and are converged to about 5%, except beside narrow peaks and in dips. Those at the Fermi level are averaged over about 0.1 eV, so beside a steep edge they take in its tail.", "The rest of the states lies in shells that aren't named, such as most elements' outer s, or in no orbital, as between the atoms. Most metals' empty p shells aren't projected on, so their neighbours' counts and shares take in part of that weight.", "The empty d shell of Ba is projected on for the shares, and not for the counts.", "The d shell of Ba is wide enough to take in part of the neighbours' states, so its weight at the Fermi level can be too high.", "These states are calculated without spin–orbit coupling, which would split Ba 5p."], "structure": {"cell": {"a": 4.723, "b": 4.569, "c": 11.746}, "sites": [["Ba", "2a", 0, 0, 0], ["Ba", "2b", 0.5, 0, 0.2779], ["Rh", "2a", 0, 0, 0.6995], ["Ag", "2b", 0.5, 0, 0.5781]], "relaxed_in": "r²SCAN", "starting_structure": "a calculated one from the Alexandria database"}, "values": {"filled_shells": {"Ba 5p": {"electrons_per_atom": 6.0, "centre_eV": -13.79, "lower_mark_eV": -14.1, "upper_mark_eV": -13.5}, "Rh 4d": {"electrons_per_atom": 9.0, "centre_eV": -1.12, "lower_mark_eV": -1.8, "upper_mark_eV": -0.6}, "Ag 4d": {"electrons_per_atom": 9.9, "centre_eV": -4.88, "lower_mark_eV": -5.0, "upper_mark_eV": -4.7}}, "states_at_the_fermi_level_per_eV_per_atom": 0.18, "mean_states_per_eV_per_atom_in_ranges_from_the_fermi_level": {"−1.5 to 0 eV": 1.77, "−0.3 to 0 eV": 0.44, "0 to 0.3 eV": 0.2, "0 to 1.5 eV": 0.68}, "shares_at_the_fermi_level_percent": {"Ba 5d": 40, "Rh 4d": 28, "Ag 4d": 3, "the rest": 29}, "states_at_the_fermi_level_per_eV_per_atom_of_its_element": {"Ba 5d": 0.14, "Rh 4d": 0.2, "Ag 4d": 0.018}}, "ground_state": {"method": "r²SCAN", "program": "our DFT code", "energy_above_hull_meV_per_atom": 47, "magnetic_order": "none"}, "notes_on_the_results": {"notes": ["Within 1.5 eV of the Fermi level the density of states, per eV and atom and averaged over about 0.1 eV, is highest (3.73) at −1.25 eV. It stays above half of that from −1.43 to −0.83 eV. Within 1.5 eV of the Fermi level it is lowest (0.13) at +0.05 eV."]}, "run_times": {"this_property": ["Our DFT code, r²SCAN single point with density of states, 2 runs (4 atoms, 8×8×8 k-mesh, 3,584-point k-mesh for the density of states): 43 to 54 s each on 16 vCPUs (Intel Xeon).", "Of these, the runs added for the analysis of the shells (methods run: r²SCAN) used 14 vCPU-minutes.", "Of these, the runs added for the analysis of the Fermi level (methods run: r²SCAN) used 11 vCPU-minutes.", "A calculation may also rest on runs that weren't added for it."]}}